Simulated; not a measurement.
{"formula": "Dy5B2C5", "space_group": "P4/ncc", "property": "relaxed structure and formation energy", "method": {"name": "r²SCAN", "program": "our DFT code", "known_error": "On compounds of trivalent lanthanides with 4f in the core in our tests, it missed measured volumes by 1.5% and five formation enthalpies by 0.1 eV per atom on average. Its competing phases and elements may have used any of our builds. Put on one zero, their energies agreed within 0.13 meV per atom in nine of ten, but about one magnetic run in fifty ended in another state."}, "notes": ["A learned potential took the relaxation's first steps, and DFT finished it. No distortion of lower symmetry was looked for, except any that an order of spins or orbitals brings, so the crystal may be unstable against one.", "The hull is built from a list of measured and predicted phases of these elements, in the same method. Most of those were relaxed by a learned potential and then loosely by DFT, which in a few left the potential's cell as it was.", "The states at the Fermi level are averaged over about 0.1 eV.", "A label such as Dy1 counts that element's sites, in the structure's order.", "Our list of phases has no other structure of this formula, so none was compared.", "Dy is calculated as trivalent, with its 4f electrons held in the core, so their moment and levels are left out. Its PAW file is pslibrary's, regenerated with an added f projector that was set by agreement with VASP.", "Holding 4f in the core leaves false steps in formation energy from one lanthanide to the next. The energy above the hull mostly cancels these steps. A frozen 4f shell overstates the lanthanides' contraction."], "values": {"formation_energy_eV_per_atom": -0.612, "energy_above_hull_meV_per_atom": 0, "band_gap_eV": 0.0, "states_at_fermi_level_per_eV_per_atom": 0.29, "unenhanced_sommerfeld_coefficient_mJ_per_K2_per_mol_of_atoms": 0.68, "density_g_per_cm3": 8.37, "volume_Å3_per_atom": 14.79, "magnetic_order_without_4f_moments": "none", "dimensions_of_bonding": 3, "is_polar": false, "nearest_neighbours_Å": {"B–C": 1.46, "Dy–C": 2.41}, "neighbours": {"Dy1": "6 C (1 at 2.57, 4 at 2.60 and 1 at 2.79 Å), 4 B at 3.29 Å and 12 Dy (4 at 3.56, 4 at 3.71 and 4 at 3.76 Å)", "Dy2": "5 C at 2.41 to 2.72 Å, 2 B at 2.63 and 2.81 Å and 10 Dy at 3.38 to 3.80 Å [1 more C at 3.35 Å]", "B": "2 C at 1.46 Å (175° apart) and 4 Dy (2 at 2.63 and 2 at 2.81 Å)", "C1": "6 Dy (4 at 2.45, 1 at 2.57 and 1 at 2.79 Å)", "C2": "1 B at 1.46 Å and 5 Dy at 2.41 to 2.72 Å"}, "lowest_mixture_of_other_formulas": [{"formula": "Dy3BC3", "space_group": "Cmcm", "share_of_atoms": 0.583, "formation_energy_eV_per_atom": -0.608, "structure_is_by_analogy": true}, {"formula": "Dy2BC2", "space_group": "I4/mmm", "share_of_atoms": 0.417, "formation_energy_eV_per_atom": -0.619, "structure_is_from": "Alexandria"}], "energy_above_that_mixture_meV_per_atom": 0}, "structure": {"origin_choice": 2, "cell": {"a": 8.138, "c": 10.721}, "sites": [["Dy", "4c", 0.25, 0.25, 0.1406], ["Dy", "16g", 0.0362, 0.6565, 0.1002], ["B", "8f", 0.0944, 0.9056, 0.25], ["C", "4c", 0.25, 0.25, 0.4012], ["C", "16g", 0.0521, 0.6482, 0.8755]], "relaxed_in": "r²SCAN", "before_relaxation": {"source": "a calculated one from the Materials Project", "space_group": "P4/ncc", "origin_choice": 2, "cell": {"a": 8.141, "c": 10.716}, "sites": [["Dy", "4c", 0.25, 0.25, 0.14], ["Dy", "16g", 0.036, 0.6565, 0.1001], ["B", "8f", 0.0949, 0.9051, 0.25], ["C", "4c", 0.25, 0.25, 0.4015], ["C", "16g", 0.0522, 0.6483, 0.8756]]}}, "notes_on_the_results": {"notes": ["Through its 6 C, Dy1 shares edges with 8 Dy, and corners with 10 Dy (Dy–C–Dy 90 to 180°). Through its 5 C, Dy2 shares edges with 8 Dy, and corners with 5 Dy (Dy–C–Dy 90 to 179°). That count leaves out B.", "The formation energy is relative to hcp Dy (taken without spin, though weak 5d moments would lower that metal by about 20 meV per atom in r²SCAN with 4f frozen), α-rhombohedral B and graphite.", "The relaxed crystal is itself among the listed phases, one from the Materials Project, and the Materials Project or the COD lists a sample in its space group.", "No lower state came from starting with parallel or opposed spins."]}, "run_times": {"relaxation_and_ground_state": ["The learned potential PET-OMat, first guess at the structure, which DFT may not use (48 atoms): 9 s on 4 vCPUs (AMD EPYC).", "Our DFT code, r²SCAN single point, 14 runs: from 6 s (48 atoms, 54 k-points, light settings) to 75 s (48 atoms, 54 k-points, spin-polarised, light settings) on 16 vCPUs, summing to 5.6 min.", "Our DFT code, r²SCAN relaxation (48 atoms, 64 k-points, 6 steps): 17 s on 16 vCPUs (AMD EPYC).", "Our DFT code, r²SCAN single point with band energies (48 atoms, 64 k-points, bands at 58 k-points): 79 s on 16 vCPUs (Intel Xeon).", "Together these used 1.9 vCPU-hours."]}}